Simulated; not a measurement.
{"formula": "LaIrZn2Al", "space_group": "Imm2", "property": "Mössbauer parameters", "of": {"nucleus": "193Ir"}, "method": {"name": "r²SCAN", "program": "dft", "known_error": "These runs use's own PAW data, which differ from the ground state's."}, "notes": ["Spin–orbit coupling is left out, which can move the gradients at and beside Ir. In our tests it moved some heavy elements' by next to nothing, and Bi's in Bi₂Se₃ by over half."], "structure": {"cell": {"a": 4.041, "b": 4.282, "c": 11.15}, "sites": [["La", "2a", 0, 0, 0], ["Ir", "2a", 0, 0, 0.3876], ["Zn", "2a", 0, 0, 0.6155], ["Zn", "2b", 0, 0.5, 0.2574], ["Al", "2b", 0, 0.5, 0.7577]], "relaxed_in": "r²SCAN", "starting_structure": "a calculated one from the Alexandria database"}, "values": {"sites": {"Ir": {"isomer_shift_mm_per_s": 1.28, "quadrupole_splitting_mm_per_s": -1.94, "Vzz_1e21_V_per_m2": -11.7, "asymmetry": 0.65, "Vzz_axis": "along c (towards a neighbouring Zn)"}}}, "ground_state": {"method": "r²SCAN", "program": "dft", "energy_above_hull_meV_per_atom": 106, "magnetic_order": "none"}, "notes_on_the_results": {"notes": ["The parameters are for atoms at rest. Velocities are for the γ ray of 73 keV. The splitting has the sign of eQVzz, for the ground level's tabulated quadrupole moment Q of +751 mb (Stone, IAEA, INDC(NDS)-0833, 2021).", "By Löwdin's projections in the DFT code, Ir's d orbitals hold 8.34 electrons, and dxy + dx²−y² − (dxz + dyz)/2 − dz² is +0.01, with z along the axis of Vzz. These counts move charge from anions to cations, so they compare only between sites with like neighbours, and to about 0.03 electron. A positive imbalance makes Vzz more positive, but uneven p orbitals, which aren't counted, often outweigh it.", "The isomer shift is against Ir metal, from the density at the nucleus by a straight line that is fitted to the measured shifts of 7 sites. So few sites make the known error itself unsure, and five of them are complex ions, which we calculated in salts of our own choice."]}, "run_times": {"this_property": ["r²SCAN single point with electric field gradients (5 atoms, 4,000 k-points): 1.9 min on 4 vCPUs (Intel Xeon).", "r²SCAN single point with electric field gradients on a coarser k-mesh as a check (5 atoms, 1,944 k-points): 56 s on 4 vCPUs (Intel Xeon).", "r²SCAN single point (5 atoms, 864 k-points): 51 s on 4 vCPUs (Intel Xeon).", "Together these used 15 vCPU-minutes."]}}